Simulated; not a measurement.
{"property": "core-level binding energies and their shifts (XPS)", "surface": "AlN(0001), with three F for every four top Al atoms", "species": "ZnEt2 (diethylzinc), adsorbed whole. Its Zn is bonded to 2 Al and 1 F of the surface; 2 of its C are each bonded to 1 Al of the surface. Within the slab 7 Al–F bonds opened and 2 Al–F bonds formed.", "structure_from": "r²SCAN+rVV10 in our DFT code relaxed it, after a search with a learned potential. It's the lowest structure found in which the adsorbate stays whole, but the search also met a lower product of a reaction. In that functional it lies at -2.56 eV from the clean slab and the free adsorbate.", "series": ["Core levels after adsorption of ZnEt2 on F-ended (0001) faces of semiconductors, changing the compound", "Core levels after adsorption of ZnEt2 on AlN(0001), changing how the surface is ended"], "slab": "The slab was cut from the bulk crystal, with 4 bilayers, and H on three in four of the back's N atoms, which fills its bands. The lowest 2 bilayers and those H are held. The top's arrangement is the lowest in DFT of several that annealing with the learned potential PET-MAD-S proposed. Here its cell has 48 N, 48 Al, 19 H, 9 F, Zn and 4 C in all, on 1.00 nm², which makes 1.00 of the added species per nm². The slab is undoped, so the field of the crystal's spontaneous polarisation isn't screened by carriers. Its lowest empty level lies at its back, which narrows its gap and can take an adsorbate's electron. In the pattern that was calculated for this cell, two F in three lean into uneven bridges.", "definition": "A binding energy is the energy that takes one electron out of that atom's core shell, with the other electrons relaxed and the nuclei held, as in the main line of an X-ray photoelectron spectrum (XPS). It counts from the clean face's vacuum level, with the substrate's own lines held where they are on the clean face, as spectra are aligned in practice. A measured spectrum counts from the sample's Fermi level, and so lies several eV lower, so it's the distances between the lines here, the substrate's included, that compare with one. A shift is this line less the other, so that a positive one is a higher binding energy. Its initial-state part is the change in the depth of the shell's Kohn–Sham level without a hole, and its final-state part is the rest, which is negative where the hole is better screened. Satellites, multiplets and vibrations are left out.", "method": "Plane-wave PAW DFT in VASP 6.6.1, in r²SCAN, HSE06 and PBEsol, all on that one structure, with a cutoff of 450 eV, real-space projectors, Gaussian smearing of 0.05 eV, the Γ point, and the Coulomb kernel cut off across the vacuum. The PAW files are N_GW, Al_GW, H, F, Zn and C. Each energy is the difference of two self-consistent total energies, with and without the hole (ΔSCF). The hole is spherical and has no spin, and the rest of the core is frozen. The runs have no spin. The electron leaves the slab. Our own classical correction turns the thin slab, with a hole in every cell, into a thick solid with one hole. It treats the hole as a charge in a layered dielectric (after Komsa and Pasquarello, Phys. Rev. Lett. 110, 095505, 2013), whose permittivity is the slab's own answer to a field in r²SCAN. With a hole the bands' fillings are held, with few or no empty bands, so VASP's warnings of too few bands and of their order are expected. The energy is minimised until a step gains under 3 meV, or for at most 16 steps (twice, if those still gain over 30), in PBEsol from the ground state's orbitals, and then in each other functional from the last one's. That aims at the state which grows out of the ground state, though where the hole pulls an empty level down, electrons can drift into it. Charges are Bader's, from critic2, and count the hole's own. They're only a rough guide to a shift, since a hole makes its atom's basin swell, and the border between two atoms of one element moves easily. So a species' gain of Bader electrons overstates what the hole draws from the slab, most of all where its atom is bonded to the surface. A bond here is a distance within about 0.4 Å of the sum of two covalent radii.", "scale": "The calculation gives only differences, so each functional is made to match one measured line of each element, which no shift depends on: Zn 2p3/2 at 1021.8 eV from the Fermi level in zinc (as given by the X-Ray Data Booklet), with HSE06 made to match r²SCAN on ZnMe2 gas instead; C 1s at 290.84 eV in CH4 gas (as given by Wang and Chong, 2025); Al 2p3/2 at 72.7 eV from the Fermi level in aluminium (as given by Preobrajenski et al., 2021), with HSE06 made to match r²SCAN on AlCl3 gas instead; F 1s at 694.31 eV in HF gas (as given by Beach, 1985); N 1s at 405.52 eV in NH3 gas (as given by Jana and Herbert, 2023). ", "known_errors": "Our lab check was on OH, water and small molecules on oxides, half of them on TiO₂. r²SCAN missed 14 measured shifts between two lines of one element in one sample by 0.30 eV on average, or 11% of their mean size (HSE06 by 0.31 eV and PBEsol by 0.29 eV), and by 1.1 at most, and had the right sign in 14 of the 14 of 0.2 eV or more. It missed 4 distances between lines of unlike elements by 0.34 eV on average, or 0.16% (HSE06 by 0.26 eV and PBEsol by 0.53 eV), and by 0.5 at most. That met our own marks. It had no case like this one, with such a species on this sort of substrate, so these values' errors may be larger. The scale of Zn and Al is set in a metallic crystal, and carries over to other materials less well. On such scales r²SCAN's binding energies of gases were off from measurements by -0.1 to +0.1 eV for Sn, -1.2 to -0.3 eV for Ti, -1.1 to -0.3 eV for Cr, +0.3 to +0.4 eV for Fe and +0.2 to +0.9 eV for Co (at most 0.3%), and no other element was tested. A distance between such a line and another element's has that error too, and shifts between like compounds should be surer. On the molecules by which we chose the PAW files, r²SCAN's shifts differed on average from those of all-electron PySCF, whose whole core relaxes, by 0.14 eV for Zn (6%; 3 molecules; 0.29 eV in the final-state part alone), 0.05 eV for C (1%; 10 molecules; 0.03 eV in the final-state part alone), 0.15 eV for Al (6%; 6 molecules; 0.09 eV in the final-state part alone), 0.03 eV for F (3%; 8 molecules; 0.01 eV in the final-state part alone) and 0.04 eV for N (1%; 8 molecules; 0.02 eV in the final-state part alone). In tests on a few insulators and semiconductors, a line moved by 0.03 eV on average and 0.16 at most with the holes twice as far apart, at the same coverage (21 holes, in PBEsol); by 0.03 eV on average and 0.10 at most with a thicker slab (9 holes, in PBEsol); by 0.01 eV on average and 0.08 at most with a finer k-mesh (15 holes, in PBEsol); by 0.03 eV on average and 0.13 at most with a cutoff of 600 eV and exact projectors (9 holes, in r²SCAN). Between our thin slabs of one compound, the distance of the substrate's own lines from each other varies by up to about 0.4 eV (0.7 in SrTiO₃). No shift of a surface species from a free molecule was checked against measurements, and such a one also has the error of the face's vacuum level. The lines are for this coverage, and include the field of the species in the other cells. In three PBEsol tests outside metals, a quarter of the coverage moved a line by 0.14 to 0.37 eV, or 14 to 27% of the species' change to the vacuum level. A line also depends on its structure: bonds 0.02 Å shorter moved one molecule's Hf 4f by 0.22 eV.", "not_calculated": "The lines of 1 further sort of atom in or beside the species.", "substrate": {"about": "Its own lines are of a hole on one atom near the clean slab's middle, which is only 5 Å under its outermost atoms, moved by their initial-state shifts to the mean of that element's atoms there.", "doubt": "This polar slab has a field of its own, which tilted the inner levels by about 0.38 eV a bilayer in a PBEsol test of one ending. That lowers the top's lines against the substrate's own by roughly 0.55 eV, which isn't taken out, and can be most of a shift.", "binding_energy_eV": {"Al 2p3/2": {"r²SCAN": 80.04, "HSE06": 80.06, "PBEsol": 79.88}, "N 1s": {"r²SCAN": 403.33, "HSE06": 403.48, "PBEsol": 403.47}}, "standard_deviation_of_those_atoms'_levels_in_r²SCAN_eV": {"Al": 0.25, "N": 0.09}, "electronic_permittivity_in_the_slab's_middle_in_r²SCAN": 4.3, "change_of_the_vacuum_level_from_the_clean_face's_in_r²SCAN_eV": -0.41}, "lines": [{"line": "Zn 2p3/2", "atom": "Zn1", "which_is": "Zn in ZnEt2, bonded to 2 C, and to F and 2 Al of the surface", "atoms_like_it_with_itself": 1, "bond_lengths_ang": {"C": [1.96, 1.98], "surface F": [2.08], "surface Al": [2.65, 2.65]}, "height_over_the_clean_face's_outermost_heavy_atom_ang": 0.3, "binding_energy_eV": {"r²SCAN": 1029.43, "HSE06": 1029.51, "PBEsol": 1029.27}, "shifts": [{"from": "free ZnEt2's Zn bonded to 2 C", "eV": {"r²SCAN": 1.02, "HSE06": 1.1, "PBEsol": 0.91}, "initial-state_part_in_r²SCAN_eV": 2.31, "final-state_part_in_r²SCAN_eV": -1.29}], "in_r²SCAN": {"bader_charge_without_and_with_the_hole_e": [0.95, 1.47], "species'_gain_of_bader_electrons_with_the_hole": 0.22, "correction_for_the_hole's_images_already_included_eV": 3.33}}, {"line": "C 1s", "atom": "C2", "which_is": "C in ZnEt2, bonded to 2 H, C and Zn, and to Al of the surface", "atoms_like_it_with_itself": 1, "bond_lengths_ang": {"H": [1.09, 1.1], "C": [1.57], "Zn": [1.96], "surface Al": [2.2]}, "height_over_the_clean_face's_outermost_heavy_atom_ang": 0.4, "binding_energy_eV": {"r²SCAN": 290.25, "HSE06": 290.33, "PBEsol": 290.38}, "shifts": [{"from": "free ZnEt2's C bonded to 2 H, C and Zn", "eV": {"r²SCAN": 0.8, "HSE06": 0.86, "PBEsol": 0.76}, "initial-state_part_in_r²SCAN_eV": 2.19, "final-state_part_in_r²SCAN_eV": -1.39}], "in_r²SCAN": {"bader_charge_without_and_with_the_hole_e": [-0.73, -1.38], "species'_gain_of_bader_electrons_with_the_hole": 0.2, "correction_for_the_hole's_images_already_included_eV": 3.37}}, {"line": "C 1s", "atom": "C3", "which_is": "C in ZnEt2, bonded to 2 H, C and Zn, and to Al of the surface", "atoms_like_it_with_itself": 1, "bond_lengths_ang": {"H": [1.1, 1.11], "C": [1.55], "Zn": [1.98], "surface Al": [2.27]}, "height_over_the_clean_face's_outermost_heavy_atom_ang": 0.4, "binding_energy_eV": {"r²SCAN": 290.98, "HSE06": 291.05, "PBEsol": 291.06}, "shifts": [{"from": "free ZnEt2's C bonded to 2 H, C and Zn", "eV": {"r²SCAN": 1.52, "HSE06": 1.59, "PBEsol": 1.45}, "initial-state_part_in_r²SCAN_eV": 2.89, "final-state_part_in_r²SCAN_eV": -1.37}], "in_r²SCAN": {"bader_charge_without_and_with_the_hole_e": [-0.7, -1.34], "species'_gain_of_bader_electrons_with_the_hole": 0.21, "correction_for_the_hole's_images_already_included_eV": 3.33}}, {"line": "C 1s", "atom": "C4", "which_is": "C in ZnEt2, bonded to 3 H and C", "atoms_like_it_with_itself": 1, "bond_lengths_ang": {"H": [1.09, 1.09, 1.1], "C": [1.57]}, "height_over_the_clean_face's_outermost_heavy_atom_ang": 1.9, "binding_energy_eV": {"r²SCAN": 291.1, "HSE06": 291.15, "PBEsol": 291.11}, "shifts": [{"from": "free ZnEt2's C bonded to 3 H and C", "eV": {"r²SCAN": 0.73, "HSE06": 0.78, "PBEsol": 0.7}, "initial-state_part_in_r²SCAN_eV": 2.01, "final-state_part_in_r²SCAN_eV": -1.28}], "in_r²SCAN": {"bader_charge_without_and_with_the_hole_e": [-0.04, -1.08], "species'_gain_of_bader_electrons_with_the_hole": 0.16, "correction_for_the_hole's_images_already_included_eV": 3.64}}, {"line": "C 1s", "atom": "C5", "which_is": "C in ZnEt2, bonded to 3 H and C", "atoms_like_it_with_itself": 1, "bond_lengths_ang": {"H": [1.09, 1.1, 1.11], "C": [1.55]}, "height_over_the_clean_face's_outermost_heavy_atom_ang": 0.5, "binding_energy_eV": {"r²SCAN": 291.44, "HSE06": 291.5, "PBEsol": 291.4}, "shifts": [{"from": "free ZnEt2's C bonded to 3 H and C", "eV": {"r²SCAN": 1.07, "HSE06": 1.12, "PBEsol": 0.99}, "initial-state_part_in_r²SCAN_eV": 2.61, "final-state_part_in_r²SCAN_eV": -1.54}], "in_r²SCAN": {"bader_charge_without_and_with_the_hole_e": [-0.16, -1.19], "species'_gain_of_bader_electrons_with_the_hole": 0.17, "correction_for_the_hole's_images_already_included_eV": 3.35}}, {"line": "Al 2p3/2", "atom": "Al6", "which_is": "surface Al bonded to 3 N, and to C and Zn of the species", "atoms_like_it_with_itself": 2, "bond_lengths_ang": {"N": [1.87, 1.88, 1.91], "species C": [2.2], "species Zn": [2.65]}, "height_over_the_clean_face's_outermost_heavy_atom_ang": -1.7, "binding_energy_eV": {"r²SCAN": 80.18, "HSE06": 80.21, "PBEsol": 80.02}, "shifts": [{"from": "the substrate's own line", "eV": {"r²SCAN": 0.14, "HSE06": 0.15, "PBEsol": 0.14}, "initial-state_part_in_r²SCAN_eV": 0.15, "final-state_part_in_r²SCAN_eV": -0.01}], "in_r²SCAN": {"bader_charge_without_and_with_the_hole_e": [2.38, 2.5], "range_of_the_like_atoms'_initial-state_shifts_from_this_one_eV": [0.0, 0.17], "correction_for_the_hole's_images_already_included_eV": 3.13}}, {"line": "F 1s", "atom": "F7", "which_is": "surface F bonded to Al, and to Zn of the species", "atoms_like_it_with_itself": 1, "bond_lengths_ang": {"Al": [1.72], "species Zn": [2.08]}, "height_over_the_clean_face's_outermost_heavy_atom_ang": -0.1, "binding_energy_eV": {"r²SCAN": 691.74, "HSE06": 691.67, "PBEsol": 691.67}, "in_r²SCAN": {"bader_charge_without_and_with_the_hole_e": [-0.84, -0.04], "correction_for_the_hole's_images_already_included_eV": 3.25}}, {"line": "Al 2p3/2", "atom": "Al8", "which_is": "surface Al bonded to F and 3 N", "atoms_like_it_with_itself": 3, "bond_lengths_ang": {"F": [1.66], "N": [1.89, 1.9, 1.92]}, "height_over_the_clean_face's_outermost_heavy_atom_ang": -1.7, "binding_energy_eV": {"r²SCAN": 79.7, "HSE06": 79.72, "PBEsol": 79.54}, "shifts": [{"from": "the substrate's own line", "eV": {"r²SCAN": -0.34, "HSE06": -0.34, "PBEsol": -0.34}, "initial-state_part_in_r²SCAN_eV": -0.74, "final-state_part_in_r²SCAN_eV": 0.4}], "in_r²SCAN": {"bader_charge_without_and_with_the_hole_e": [2.43, 2.78], "range_of_the_like_atoms'_initial-state_shifts_from_this_one_eV": [-0.05, 0.19], "correction_for_the_hole's_images_already_included_eV": 3.08}}, {"line": "Al 2p3/2", "atom": "Al9", "which_is": "surface Al bonded to 3 N", "atoms_like_it_with_itself": 1, "bond_lengths_ang": {"N": [1.84, 1.85, 1.85]}, "height_over_the_clean_face's_outermost_heavy_atom_ang": -1.9, "binding_energy_eV": {"r²SCAN": 80.75, "HSE06": 80.81, "PBEsol": 80.53}, "shifts": [{"from": "the substrate's own line", "eV": {"r²SCAN": 0.71, "HSE06": 0.75, "PBEsol": 0.66}, "initial-state_part_in_r²SCAN_eV": 0.59, "final-state_part_in_r²SCAN_eV": 0.12}], "in_r²SCAN": {"bader_charge_without_and_with_the_hole_e": [2.39, 2.58], "correction_for_the_hole's_images_already_included_eV": 3.06}}], "agreement_of_the_functionals": {"shifts_whose_sign_they_agree_on": 8, "shifts_whose_sign_they_disagree_on": 0, "their_mean_span": "0.09 eV, or 12% of the shifts' mean size"}, "clean_face's_top_atoms'_binding_energies_in_r²SCAN_eV": ["F bonded to Al, 0.0 Å deep: 690.78", "Al bonded to 3 N and 2 F, 1.7 Å deep: 81.33", "F bonded to 2 Al, 0.5 Å deep: 692.13", "Al bonded to F and 3 N, 1.7 Å deep: 80.08", "Al bonded to F and 3 N, 1.8 Å deep: 80.69"], "structure": {"about": "In Å, with z along the outward normal. The atoms with lines are numbered, and the rest of the species and the slab's nearest atoms follow.", "cell_ang": [[10.752, 0.0, 0.0], [-5.376, 9.311, 0.0], [0.0, 0.0, 24.0]], "atoms": ["Zn1 0.00 0.00 0.00", "C2 1.89 -0.49 0.13", "C3 -1.72 0.97 0.08", "C4 1.53 -1.02 1.56", "C5 -3.02 0.13 0.15", "Al6 1.63 -0.39 -2.05", "F7 -0.92 -1.82 -0.42", "Al8 -1.06 4.29 -2.03", "Al9 -3.75 -0.36 -2.22", "H 2.46 -1.24 2.07", "H 1.01 -0.27 2.18", "H 0.94 -1.93 1.51", "H 2.45 -1.35 -0.27", "H 2.57 0.36 0.22", "H -3.42 0.08 1.17", "H -3.86 0.65 -0.34", "H -2.90 -0.93 -0.11", "H -1.95 2.03 -0.14", "H -1.38 1.17 1.11", "F -1.08 4.09 -0.38", "Al -1.05 -1.97 -2.13", "N -4.64 -1.90 -2.69", "N -4.64 1.19 -2.70", "N -1.96 -0.38 -2.68", "N 3.41 -0.37 -2.66", "N 0.74 -1.92 -2.69", "N -1.95 5.83 -2.67", "N 0.74 4.30 -2.63", "N 0.70 1.17 -2.65", "N -1.97 2.73 -2.68", "F -3.83 2.81 -0.43", "F -0.93 7.40 -0.40", "F 4.50 1.09 -0.40", "F -3.75 5.91 -0.40", "Al -1.11 1.19 -2.09", "F -3.62 -3.17 -0.40", "F 1.46 2.50 -0.36", "Al -1.05 7.38 -2.06", "Al -3.78 2.78 -2.10", "Al -3.75 5.82 -2.06", "N -3.75 -0.36 -5.17", "Al -4.65 1.19 -4.57", "Al -4.65 -1.93 -4.57"]}, "run_times": ["the ground state of a slab in VASP, in PBEsol and then r²SCAN and then HSE06, with its answer to a field (129 atoms): 692 s on 16 vCPUs (Intel Xeon).", "a core hole of a slab in VASP, in PBEsol and then r²SCAN and then HSE06, 9 runs (129 atoms): 377 to 505 s each on 16 vCPUs (AMD EPYC, Intel Xeon)."]}